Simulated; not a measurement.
{"film": "amorphous Ga–Zn oxide (Ga:Zn = 2:1)", "defect": "one H in an oxygen vacancy", "method": "Plane-wave PAW DFT in VASP 6.6.1, with the potentials In_d, Ga_d_GW, Zn, O and H, at 450 eV, in a periodic amorphous cell of about 72 metal atoms, made self-consistent at the one k-point (¼, ¼, ¼). Each run begins with a rough one in PBEsol, which in a charged cell gives a BRMIX warning, as it starts from neutral atoms. Every run is a single point at a structure that r²SCAN relaxed in our DFT code, in a cell that a learned potential had quenched. A defect's structure is a minimum from a search about one site. It needn't be the lowest there, nor its charge the stable one. The cell has one defect for about 100 O, and a uniform background cancels any charge. Its O are matched to the perfect film's by the least movement, which also names any vacant site, and a distance from the defect is from the nearest of that site and its H. r²SCAN and LAK are meta-GGAs, and HSE06 is a screened hybrid. A shift is a core electron's binding energy, as XPS sees it, less its element's mean in the perfect cell. An initial-state shift has no hole, and is that of the depth of r²SCAN's 1s level, for the metals too. A shift with the hole comes from the cost in total energy of taking an electron from one atom's O 1s, In 3d, Ga 2p or Zn 2p shell and out of the cell, while the valence electrons relax, without spin, and the atoms and the other core electrons are held. That cost less the 1s level's depth is set against its mean over eight O, or two atoms of that metal, drawn at random from the perfect cell, and the difference is added to the initial-state shift. A defect's cell is aligned with the perfect one on the levels of the half of the atoms that lie furthest from the defect. The atoms described are any hydroxyl's O, the nearest metal to any H on metal and, where electrons are trapped, the nearby metal or pair of metals whose spheres gain most s electrons in r²SCAN. Beside an H, those must also match the metals that hold the electrons in our DFT code. If that leaves no O or no metal, the most changed one is added, which is that within 4 Å whose 1s level the defect moves most, up or down. In, Ga and Zn count as bonded to O within 2.65, 2.35 and 2.5 Å, and to H within 2.45, 2.2 and 2.25, and H to O within 1.3.", "film's_making": "The film is modelled by 8 cubic, periodic and stoichiometric cells of 168 atoms, with no surface and no hydrogen of their own. A learned potential cooled each from a melt, at 10 K/ps from 1,900 to 700 K, at no pressure. r²SCAN relaxed the cells to zero pressure, though a cube keeps a shear stress of about 1 GPa, and aged them: it put a vacancy (neutral, and +2) or a proton at each O, or a hydride beside each metal atom, relaxed, undid that and relaxed again, and kept any form that was over 0.04 eV lower with no O–O or metal–metal bond. A wider search can still find lower ones. A sputtered or ALD film isn't made so, and its structure may differ.", "known_errors": "An initial-state shift can have the wrong sign beside a defect: in our first 450 or so defects, r²SCAN's hole added 0.4 to 1.0 eV at a hydroxyl, and took 0.3 to 1.0 eV from a metal with trapped electrons, 0.2 ± 0.1 from a hydride's metal and 0.1 ± 0.2 from an O beside a vacancy. Beside a charged defect that was alone, with no free carriers, the shifts would be roughly 0.2 eV higher for each positive charge and lower for each negative one, which can be 100% of them, and that isn't added. The few drawn atoms leave the zero of the shifts with a hole unsure by about 0.04 eV, or 8% of a shift of 0.5 eV. In five defects' cells, a cutoff of 600 eV or four k-points moved r²SCAN's shifts by at most 0.01 eV, or 2% of their mean size. Between gases, such shifts were within about 5% of those of PySCF with all electrons, though each metal had only two or three gases. No larger cell was tried, and no second code has repeated a film.", "lab_check": "Against hydroxyls' measured O 1s shifts in eight crystalline hydroxides and oxyhydroxides, r²SCAN's were 14% (0.16 eV) off on average, mostly too small, which passes our bar of 25%. LAK's and HSE06's were 12% off. In amorphous InGaZnO₄, ZnGa₂O₄ and ZnAl₂O₄, seven separations of O 1s from a metal's line, less the same in that metal's own oxide, were 92% (0.23 eV) off in r²SCAN, which misses that bar, though the sources themselves scatter by 0.1 to 0.3 eV. The shifts of metal–metal bonds in GaSe and InSe had the right sign and were 33% too small, but are too few for a test. No shift at a vacancy or a hydride was checked.", "series": "XPS shifts: single H atoms in oxygen vacancies in amorphous Ga–Zn oxide (Ga:Zn = 2:1)", "cell": {"name": "cell 7, site 140", "atoms_with_no_defect": "Ga48 Zn24 O96", "side_Å": 12.9, "film's_density_g/cm³": 5.08}, "charge": "+1", "hydrogen_is": "H on metal", "metals_about_the_vacant_site_in_the_perfect_film": "Ga3", "atoms_within_4_Å_of_the_defect_or_described_below,_by_their_numbers_in_this_cell,_xyz_in_Å": "the vacant site: 0.17 -0.08 0.39; H 167: 0.00 0.00 0.00; Ga 45: 1.26 0.82 -0.76; Ga 14: -1.52 -0.84 0.51; O 147: -0.45 -1.00 2.54; O 101: 2.84 0.41 0.14; O 76: -2.32 -0.63 -1.31; Ga 18: 1.34 -0.72 2.80; O 99: 0.91 2.59 -0.77; O 78: 1.52 0.03 -2.43; O 141: -1.40 -2.63 0.39; O 105: -2.55 0.09 1.74; O 94: 1.67 1.11 2.85; O 137: 2.35 -1.86 1.78; Ga 32: -2.12 0.87 -2.46; O 104: -0.56 1.65 -2.98; Ga 17: 3.41 -1.41 0.41; Ga 25: 1.72 -1.83 -2.55; O 72: -2.41 2.33 -1.32; Ga 40: -1.64 0.17 3.55; O 144: 0.37 -3.04 -2.31; Zn 57: -0.78 3.33 -1.76; Zn 62: 0.30 2.55 3.19; O 127: 3.14 -2.15 -1.31", "about_this_form": ["The film doesn't go back once this defect is undone, so its changes include a lasting rearrangement."], "atoms": [{"line": "O 1s of atom 137", "is": "the most changed O within 4 Å", "neighbours_(and_how_many_O_each_metal_has)": "Ga at 1.80 Å (4 O), Ga at 1.83 Å (4 O), Zn at 2.22 Å (5 O)", "from_the_defect_Å": 3.14, "in_the_perfect_film": "Ga at 1.81 Å (4 O), Ga at 1.83 Å (4 O), Zn at 2.04 Å (5 O)", "moved_from_there_Å": 0.35, "initial-state_shift_in_r²SCAN_eV": -0.19, "of_which_the_change_from_the_perfect_film_eV": -0.31, "shift_with_the_hole_eV": {"r²SCAN": -0.23, "LAK": -0.21, "HSE06": -0.24}}, {"line": "Ga 2p of atom 45", "is": "the nearest metal to an H on metal", "neighbours": "O at 1.81, 1.86 and 1.86 Å; H at 1.69 Å; nearest metal Ga at 3.01 Å", "from_the_defect_Å": 1.69, "in_the_perfect_film": "O at 1.82, 1.85, 1.86 and 1.87 Å; nearest metal Ga at 2.94 Å", "moved_from_there_Å": 0.05, "initial-state_shift_in_r²SCAN_eV": 0.82, "of_which_the_change_from_the_perfect_film_eV": 0.38, "shift_with_the_hole_eV": {"r²SCAN": 0.63, "LAK": 0.66, "HSE06": 0.67}}], "other_atoms_within_4_Å": {"columns": "the atom (and its neighbours), its distance from the defect in Å, its initial-state shift in r²SCAN, and the change in that from the perfect film, in eV", "rows": ["Ga 14 (4 O and 1 H, was 4 O) 1.81 0.57 0.44", "O 147 (Ga3Zn, was Ga2Zn2) 2.42 0.10 0.15", "O 101 (Ga3) 2.73 0.70 0.06", "O 76 (Ga3) 2.74 0.45 -0.25", "Ga 18 (4 O) 2.76 0.04 -0.03", "O 99 (Ga2Zn) 2.85 0.30 0.09", "O 78 (Ga3) 2.87 0.60 0.06", "O 141 (GaZn2) 2.99 -0.48 0.04", "O 105 (Ga3) 3.05 0.05 0.06", "O 94 (Ga2Zn) 3.12 0.41 0.14", "Ga 32 (4 O) 3.36 -0.18 -0.06", "O 104 (Ga2Zn) 3.45 -0.52 -0.08", "Ga 17 (4 O) 3.49 0.19 -0.18", "Ga 25 (4 O) 3.58 -0.12 -0.06", "O 72 (Ga2Zn) 3.60 -0.28 -0.06", "Ga 40 (5 O) 3.65 -0.16 0.22", "O 144 (Ga2Zn) 3.83 -0.20 0.02", "Zn 57 (5 O, was 4 O) 3.84 -0.27 -0.03", "Zn 62 (4 O) 3.85 0.41 0.14", "O 127 (Ga3) 4.00 0.46 -0.17"]}, "initial-state_shifts_in_r²SCAN_of_the_cell's_95_O": {"mean_change_from_the_perfect_film_of_the_13_within_4_Å_eV": -0.02, "greatest_eV": {"here": 0.95, "at_the_same_sites_in_the_perfect_film": 1.2}, "number_over_+0.8_eV": {"here": 2, "at_the_same_sites_in_the_perfect_film": 4}}, "rough_addition_to_the_shifts_beside_the_defect_if_it_were_alone,_with_no_background_or_free_carriers,_as_a_point_charge_in_the_film's_calculated_static_permittivity_eV": 0.25, "mean_seconds_for_one_hole_on_16_vCPUs,_with_the_last_two_starting_from_r²SCAN's_orbitals": {"the start in PBEsol": 376, "r²SCAN": 502, "LAK": 640, "HSE06": 3469}, "run_times": ["r²SCAN ground state, with core levels and field gradients, in VASP, 2 runs (168 atoms): 501 to 568 s each on 16 vCPUs (AMD EPYC).", "single points with a core hole in r²SCAN, then LAK, then HSE06, in VASP, 2 runs (168 atoms): 3,769 to 6,207 s each on 16 vCPUs (AMD EPYC).", "LAK ground state, with core levels and field gradients, in VASP (168 atoms): 1,101 s on 16 vCPUs (AMD EPYC).", "HSE06 ground state, with core levels and field gradients, in VASP (168 atoms): 4,615 s on 16 vCPUs (AMD EPYC)."]}